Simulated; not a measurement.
{"formula": "AmSI", "space_group": "R-3m", "property": "refractive index and optical absorption", "method": {"name": "r²SCAN+rVV10 by independent particles, moved to HSE06's gap, without excitons, local fields, phonons or spin–orbit coupling", "program": "dft"}, "notes": ["Coordinates of k are in the reciprocal axes of the conventional cell.", "The remaining notes are on the crystal's structure and ground state.", "Nearly all the compounds of Am from which the hull is built are copies of like elements' compounds, so a missing competing phase is likelier than usual.", "A partly filled 5f shell has several states in r²SCAN, and a calculation can end in one that is up to 0.1 eV per atom above the lowest, with another gap and another ranking of the magnetic orders. In our tests against measurement, r²SCAN bound trivalent americium too weakly, by about 0.8 eV for each Am atom, and tetravalent by 0.4. So it can make americium divalent where it really isn't.", "The ground state's moments on americium are the spins alone, without the orbital moments that spin–orbit coupling brings. In trivalent americium, the usual kind, the orbital moment cancels the spin, so americium may really have no moment.", "r²SCAN puts the filled 5f levels of americium too high and the empty ones too low, so the real gap may be much wider than r²SCAN's.", "The ground state's two gaps alone don't show whether spin–orbit coupling has inverted the bands.", "r²SCAN+rVV10 can choose the wrong magnetic order, or give one to a crystal that really has none."], "caution": "Some of these results are doubtful; see the notes after them.", "values": {"refractive_index_at_589_nm": null, "onset_of_direct_absorption_at_1_per_μm_eV": null}, "structure": {"cell": {"a": 4.569, "c": 32.29}, "sites": [["Am", "6c", 0, 0, 0.111], ["S", "6c", 0, 0, 0.1983], ["I", "6c", 0, 0, 0.3839]], "relaxed_in": "r²SCAN+rVV10", "starting_structure": "a guess, made by putting other elements into another crystal's structure, with its cell estimated from like compounds, by learned potentials and a fit to DFT's volumes"}, "ground_state": {"method": "r²SCAN+rVV10", "program": "dft", "energy_above_hull_meV_per_atom": 8, "magnetic_order": "ferromagnetic", "kind_of_order_is_decided_in_this_method": false}, "notes_on_the_results": {"notes": ["The unshifted direct gap is under 0.15 eV. The dipoles grow as one over that gap, and a shift doesn't shrink them, so the absorption near the edge can be far too high. So none of the figures in these notes is given as a value.", "Optical spectrum by independent particles, in the DFT code with r²SCAN+rVV10, without excitons, local fields, phonons or spin–orbit coupling. Every transition is moved up by 1.50 eV, which makes the least direct gap 1.65 eV, as in HSE06. The band gap in HSE06 is 1.58 eV, and without phonons nothing is absorbed between the two.", "The transition across r²SCAN+rVV10's least direct gap, at a point near k = (0.06, 0.01, 0.5), is weak: its Kane energy 2|p|²/m is 0.02 eV, as a mean over polarisations (0.00 across c and 0.05 along c). The first one at that point whose mean Kane energy is 1 eV or more lies 2.87 eV higher. But absorption is strong just above that gap, from transitions at other k-points, so this one doesn't describe the edge, which is given no Kane energy.", "Averaged over polarisations, absorption reaches 1 per μm (10⁴ cm⁻¹) at 1.65 eV, which is 0.07 eV above the band gap of 1.58 eV, and 10 per μm at 1.65 eV. At 589 nm (2.10 eV) it is 34 per μm.", "Up to 9 eV, the mean ε₂, smoothed by 0.1 eV, has peaks of 7.5 at 2.0 eV, 1.8 at 3.6 eV, 3.3 at 4.6 eV and 5.6 at 6.4 eV.", "With the ions held, the mean permittivity is 6.59 in the static limit, for a long-wave index of 2.57 and a birefringence of 0.087. At 589 nm the mean refractive index is 2.54 (2.41 across c and 2.87 along c), with a birefringence of 0.452. That photon's energy lies above the direct gap, so the index there is the real part of a complex one, and can change fast with the wavelength. The mean index doesn't rise from 656 nm to 486, where it is 3.34 and 1.83, so it has no Abbe number.", "Sunlight (AM1.5G) offers 26.1 mA/cm² above the band gap of 1.58 eV, of which a film 500 nm thick on a mirror, with no reflection at its front, absorbs 23.9 by direct transitions. With only the radiative loss of a perfect absorber with that gap, the film's efficiency would be 28.2%.", "The shift exceeds the gap that it corrects, so the strength of the absorption near the edge is uncertain. In a magnet one shift for all transitions is crude, and those within an ion's own shell, which colour many such crystals, are missing. Local fields would lower the index and the absorption most for light polarised perpendicular to its layers. With Am, spin–orbit coupling could lower the edge by anything from almost nothing to about 1.2 eV, and no value from this spectrum is corrected for that. If p, d or f levels of Am and I form a band edge, spin–orbit coupling mixes them, which can brighten a weak or forbidden transition, though not one that parity forbids. r²SCAN+rVV10 misplaces the f levels of Am, so the transitions from or to them are unreliable.", "The remaining notes are on the crystal's structure and ground state.", "The magnetic order is undecided, since the lowest states are too close to rank with confidence.", "The gap depends on the order: in r²SCAN+rVV10 and on the same k-points, another state, with opposed spins and no net moment, has a gap of 0.20 eV."], "on_the_method": {"known_error": "Our tests don't cover a spectrum that fails its checks."}}, "run_times": {"this_property": ["HSE06 single point with band energies, 2 runs (6 atoms, 49 k-points, bands at 7 k-points, spin-polarised): 2.0 to 3.9 min each on 16 vCPUs (Intel Xeon).", "PBEsol+U single point, 2 runs (6 atoms, 16 k-points, spin-polarised): 7 s each on 4 vCPUs (Intel Xeon).", "PBEsol+U search for the lowest filling of the orbitals (6 atoms, 16 k-points, spin-polarised, light settings): 18 s on 4 vCPUs (Intel Xeon).", "r²SCAN+rVV10 single point with independent-particle optics, 2 runs (6 atoms, 578 k-points, spin-polarised): 75 s (1 k-point for the optics, 33 empty bands) and 13 min (59 empty bands, k·p interpolation between the k-points) on 16 vCPUs (Intel Xeon).", "Together these used 5.4 vCPU-hours."]}}